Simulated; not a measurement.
{"step": "CH3CH2OH* → CH3CHOH* + H*", "covered_by": "tmm*, 3 in the cell, or 2.9 a nm²", "abbreviations": {"tmm": "trimethylenemethane, C4H6"}, "face": "Ru(0001)", "about": "Part of a network of reactions for the thermal atomic layer deposition of Ru on itself. The slab was cut from the crystal at rev-vdW-DF2's lattice (a = 2.711, c = 4.276 Å), and is 6.4 Å thick, with its lowest 50% of atoms held. In rev-vdW-DF2's tests of this slab with Cl, CO and an adatom, a finer k-mesh than the energies' moved an energy of adsorption by up to 0.01 eV (0.5%), a wider cell (where the site was the same) by 0.01 eV (0.6%), and more held layers by 0.07 eV (3.3%), where the percentages are of those energies' mean size.", "method": "Plane-wave PAW DFT in our DFT code. rev-vdW-DF2 made the structures and vibrations, from starts that learned potentials proposed, and r²SCAN+rVV10, optB88-vdW and RPBE are single points on those structures. optB88-vdW is close kin to rev-vdW-DF2, so their agreement shows little. RPBE has no dispersion, so it binds large fragments too weakly, to the slab and to each other. A star marks what is adsorbed. Energies are electronic, with no zero-point energy unless they say so. PET-MAD ran with D3 dispersion. The slab is Ru64, with its lowest 32 atoms held, in a cell of 1.02 nm² by 25 Å, with a dipole correction. Its k-mesh is 2×2 shifted for structures and 3×3 shifted for energies, which are extrapolated from a Gaussian smearing of 0.2 eV. Each energy had a search for lower electronic states. rev-vdW-DF2's also tested for a magnet, and the other methods have spin only where it found one. In a bond or a structure the slab's atoms are marked (s) and the layer's (l), and z is from the slab's highest atom under the layer alone. Atoms count as bonded within 1.22 times the sum of their covalent radii plus 0.1 Å, and hollows of different stacking aren't told apart. Wavenumbers are with the slab held still, so by the reduced mass the stretch of a bond to one of its atoms is too low, by up to about half where that atom is much the lighter. The layer is held still too, so the stretch of a heavy atom's bond to one of its light atoms can be several times too low. The layer's copies are spectators, and whatever the equation names is added to them. Every structure has that same count, which stay whole on the slab but are arranged anew, and its energy is taken against the layer alone, as its own search arranged it, which needn't be the lowest way. What is added can squeeze the spectators into the rest of a small cell, which can cost more than on a wide face at this coverage. Only a metal atom that is added, bare or in a complex, may bond to spectators, and not if one of its ligands is their like. Any other bond to one counts as another species, and so as another step. Whether such a layer would form, or last at a process's temperature, isn't tested here. Each reactant and product is at its lowest found, in a cell of its own with the whole layer.", "the_layer_alone_in_rev-vdW-DF2": {"copies_by_their_bonds": {"C to 1 Ru (×3)": 2, "C to 1 Ru (×4)": 1}}, "search": "The learned potential PET-MAD began 18 scans and 40 guesses with the bonds half made, tried tops in 112 further arrangements of the spectators, and refined the lowest. DFT tried 3 of its lowest paths, and a lower one may exist. Moves between sites, of the spectators too, are taken to be faster than the step.", "known_errors": ["Against 15 barriers of small molecules on Ru, Rh, Ir and NiAl, derived from measurements (three are those of functionals that match molecular beams, one of them RPBE), the mean absolute error was 0.41 eV (46% of the mean size) in rev-vdW-DF2, 0.50 (55%) in r²SCAN+rVV10, 0.35 (39%) in optB88-vdW and 0.16 (18%) in RPBE. On average rev-vdW-DF2 put the 7 from the gas 0.56 eV (77%) too low, the 5 splittings on the surface 0.29 eV (31%) too low and the 3 recombinations 0.28 eV (22%) too high. In rev-vdW-DF2, 29 differences between them of over 0.2 eV (0.87 on average) were 58% off, and 86% had the right sign. So rev-vdW-DF2 missed our pass mark (0.2 eV and 25%, with differences under 50% off and 85% right in sign). RPBE met it. Trends between faces are barely tested. No measured case had a halogen, a precursor or a large ligand, or was on Mo or a silicide.", "That check is of clean faces. Among spectators only two values were checked, water's binding among O on Ru and CO's barrier to burning among O on Rh (with 0.44 of a layer, against the measured 0.5), and the mean absolute error was 0.18 eV (20% of the mean size) in rev-vdW-DF2, 0.33 (37%) in r²SCAN+rVV10, 0.18 (21%) in optB88-vdW and 0.27 (30%) in RPBE. These are too few for a pass.", "A lower arrangement may exist. A fragment that is no step's reactant has seldom had such a start.", "Of 161 random states and tops on covered faces, a search twice as long from another seed found one lower by over 0.1 eV for 29 (18%), by 1.12 eV at most, and only a higher one for 25. It found one for 1 of the 2 that had none.", "In 14 random cases with no spin in the narrower cells, VASP's r²SCAN+rVV10 gave the saddles' heights over their two ends within 0.008 eV of this program's on average (1.0% of their mean size), and 0.04 eV at worst."], "outcome": "The top is a saddle that was converged on DFT's forces, with a negative curvature along its mode. DFT relaxations from its two sides gave the structures before and after it. Those could stop at 0.05 eV/Å, so either may be a shelf and no true minimum.", "top_above_the_reactants_eV": {"covered": {"rev-vdW-DF2": 1.31, "r²SCAN+rVV10": 1.13, "optB88-vdW": 1.55, "RPBE": 2.59, "range": "1.46 eV, 89% of their mean size (0.42 eV without RPBE)"}, "clean": {"rev-vdW-DF2": 0.63, "r²SCAN+rVV10": 0.63, "optB88-vdW": 0.75, "RPBE": 0.83}}, "top_above_the_free_molecule_eV": {"covered": {"rev-vdW-DF2": 1.0, "r²SCAN+rVV10": 0.76, "optB88-vdW": 1.14, "RPBE": 2.68, "range": "1.92 eV, 138% of their mean size (0.38 eV without RPBE)", "signs": "agree"}, "clean": {"rev-vdW-DF2": -0.2, "r²SCAN+rVV10": -0.39, "optB88-vdW": -0.12, "RPBE": 0.8}}, "top_above_the_products_eV": {"covered": {"rev-vdW-DF2": 0.84, "r²SCAN+rVV10": 0.9, "optB88-vdW": 0.85, "RPBE": 0.69, "range": "0.21 eV, 26% of their mean size (0.06 eV without RPBE)"}, "clean": {"rev-vdW-DF2": 0.86, "r²SCAN+rVV10": 0.94, "optB88-vdW": 0.82, "RPBE": 0.73}}, "reaction_energy_eV": {"covered": {"rev-vdW-DF2": 0.47, "r²SCAN+rVV10": 0.23, "optB88-vdW": 0.7, "RPBE": 1.9, "range": "1.67 eV, 202% of their mean size (0.47 eV without RPBE)", "signs": "agree"}, "clean": {"rev-vdW-DF2": -0.22, "r²SCAN+rVV10": -0.31, "optB88-vdW": -0.07, "RPBE": 0.09}}, "rise_of_the_top_from_the_clean_face_eV": {"rev-vdW-DF2": 1.2, "r²SCAN+rVV10": 1.15, "optB88-vdW": 1.26, "RPBE": 1.88, "range": "0.73 eV, 53% of their mean size (0.11 eV without RPBE)", "signs": "agree"}, "rates": {"about": "By transition-state theory, at kT/h over the highest in free energy of the top and the two sides, with no tunnelling, diffusion or count of equivalent paths. Where two fragments meet, a constant is per site, and is to be multiplied by both coverages. The adsorbate's atoms vibrate harmonically on a rigid slab, with imaginary modes and those under 50 cm⁻¹ raised to that, which understates the entropy of what is loosely bound. They leave out the layer's own vibrations and the entropy of its arrangements.", "°C": [200, 300, 400], "forward": {"rev-vdW-DF2_zero_point_change_to_the_top_eV": -0.16, "rev-vdW-DF2_prefactor_over_the_top_at_300_°C_per_s": "3.9e+10", "log10_rate_constant_per_s": {"rev-vdW-DF2": [-1.7, 0.4, 1.9], "r²SCAN+rVV10": [0.2, 2.0, 3.3], "optB88-vdW": [-4.3, -1.7, 0.2], "RPBE": [-15.4, -10.8, -7.6], "range": [15.6, 12.8, 10.9], "range_without_RPBE": [4.5, 3.7, 3.1]}}, "backward": {"rev-vdW-DF2_zero_point_change_to_the_top_eV": 0.01, "rev-vdW-DF2_prefactor_over_the_top_at_300_°C_per_s": "2.0e+13", "log10_rate_constant_per_s": {"rev-vdW-DF2": [4.2, 5.8, 7.0], "r²SCAN+rVV10": [3.6, 5.3, 6.6], "optB88-vdW": [4.1, 5.7, 6.9], "RPBE": [5.8, 7.2, 8.1], "range": [2.2, 1.9, 1.5], "range_without_RPBE": [0.6, 0.5, 0.4]}}, "from_the_gas": {"about": "Of an ideal gas that is trapped at every collision, and then either leaves or takes this step, on 15 sites a nm². It assumes a free way to where the path begins, which may be a ready hole in the layer, so the real chance may be orders of magnitude lower.", "collisions_per_site_and_s_at_10_Pa": [12000.0, 11000.0, 10000.0], "log10_chance_per_collision_if_the_way_in_is_free": {"rev-vdW-DF2": [-14.4, -12.6, -11.3], "r²SCAN+rVV10": [-11.9, -10.5, -9.6], "optB88-vdW": [-15.9, -13.8, -12.4], "RPBE": [-32.3, -27.4, -23.9], "range": [20.4, 16.9, 14.3], "range_without_RPBE": [4.0, 3.3, 2.8]}}}, "in_rev-vdW-DF2": {"apart": {"CH3CH2OH*": "it lies clear of the slab", "CH3CHOH*": "C to 2 Ru; H to 1 Ru; O to 1 Ru", "H*": "H to 3 Ru"}, "along_the_path": {"before": {"eV_against_the_top_on_the_structures_mesh": -0.94, "parting_C5–H6_Å": 1.11, "bonded": "no bond to the slab"}, "top": {"eV_against_the_top_on_the_structures_mesh": 0.0, "parting_C5–H6_Å": 1.54, "bonded": "C to 1 Ru; H to 1 Ru; O to 1 Ru"}, "after": {"eV_against_the_top_on_the_structures_mesh": -0.44, "parting_C5–H6_Å": 2.4, "bonded": "C to 1 Ru; H to 3 Ru; O to 1 Ru"}}, "at_the_top": {"bonds_to_the_slab_Å": {"C5–Ru(s)": [2.37], "H6–Ru(s)": [1.68], "O8–Ru(s)": [2.29]}, "own_bonds_Å": {"C1–H2": 1.1, "C1–H3": 1.1, "C1–H4": 1.1, "C1–C5": 1.51, "C5–H7": 1.1, "C5–O8": 1.45, "O8–H9": 0.99}, "bader_charge_e": -0.2, "bader_charges_e": {"C1": 0.02, "H2": 0.03, "H3": -0.0, "H4": 0.01, "C5": 0.29, "H6": -0.06, "H7": 0.03, "O8": -1.04, "H9": 0.53}, "work_function_eV": {"the_layer_alone": 4.04, "with_it": 3.75}, "wavenumbers_cm-1": "885i 115 130 153 234 238 258 380 465 493 691 800 904 1001 1039 1064 1223 1319 1351 1429 1435 1786 2931 2943 2990 3042 3326", "to_the_nearest_spectators_Å": ["H7–H(l) 2.03", "O8–H(l) 2.32", "H6–C(l) 2.70"], "structure_Å": "C1 0.00 0.00 3.56; H2 0.36 -1.03 3.65; H3 0.87 0.67 3.66; H4 -0.68 0.20 4.40; C5 -0.74 0.22 2.25; H6 0.48 0.45 1.33; H7 -1.64 -0.41 2.21; O8 -1.25 1.57 2.20; H9 -0.47 2.18 2.20; Ru(s) -0.16 -0.42 0.05; Ru(s) -1.48 1.90 -0.06; H(l) -1.13 -2.33 2.61; H(l) -2.43 3.52 2.58; C(l) 3.04 1.04 1.96"}}, "notes": ["CH3CH2OH* is bound differently on the clean face (O to 1 Ru), so the two faces' values are of unlike states."], "run_times": ["a search for a fragment's layers with the learned potential PET-MAD (124 atoms): 1,843 s on 16 vCPUs (AMD EPYC).", "anneals by molecular dynamics, and relaxations with a learned potential, and not DFT (94 atoms): 102 s on one shared H100.", "relaxations with a learned potential, and not DFT (94 atoms): 1 s on one shared H100.", "rev-vdW-DF2 relaxation of a slab in our DFT code, 4 runs (94 atoms): 94 to 155 s each on 16 vCPUs (AMD EPYC).", "rev-vdW-DF2 single point on a slab in our DFT code, with a search for lower electronic states, 3 runs (94 to 103 atoms): 31 to 631 s each on 16 vCPUs (AMD EPYC, Intel Xeon).", "a search for a fragment's poses with the learned potential PET-MAD (73 atoms): 153 s on 16 vCPUs (AMD EPYC).", "a search for a step's saddles with the learned potential PET-MAD, 2 runs (73 to 103 atoms): 851 to 1,891 s each on 16 vCPUs (AMD EPYC, Intel Xeon).", "a search for a fragment's poses among spectators with the learned potential PET-MAD (103 atoms): 475 s on 16 vCPUs (AMD EPYC).", "rev-vdW-DF2 search for a saddle and its ends in our DFT code, with the learned potential PET-MAD choosing the steps (103 atoms): 863 s on 16 vCPUs (AMD EPYC).", "r²SCAN+rVV10 single point on a slab in our DFT code, with a search for lower electronic states, 2 runs (94 to 103 atoms): 135 to 350 s each on 16 vCPUs (AMD EPYC, Intel Xeon).", "optB88-vdW single point on a slab in our DFT code, with a search for lower electronic states, 2 runs (94 to 103 atoms): 70 to 156 s each on 16 vCPUs (AMD EPYC, Intel Xeon).", "RPBE single point on a slab in our DFT code, with a search for lower electronic states, 2 runs (94 to 103 atoms): 39 to 160 s each on 16 vCPUs (AMD EPYC, Intel Xeon).", "rev-vdW-DF2 force constants of an adsorbate by finite differences in our DFT code, 2 runs (103 atoms): 480 to 497 s each on 16 vCPUs (AMD EPYC)."]}